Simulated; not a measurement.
{"subject": "InAs with Se on 1.56% of the As sites (2.8×10²⁰ cm⁻³)", "series": ["Dopants on 1.56% of the As sites of InAs (2.8×10²⁰ cm⁻³)", "Se on As in InAs"], "host": {"name": "InAs", "space_group": "F-43m", "conventional_vectors_ang": {"a": [6.082, 0.0, 0.0], "b": [0.0, 6.082, 0.0], "c": [0.0, 0.0, 6.082]}, "about": "Its lattice was relaxed beforehand in our DFT code, with r²SCAN+rVV10.", "conduction_edge_at": "Γ", "valence_edge_at": "Γ"}, "cell": {"about": "One neutral dopant in a periodic cell with the undoped lattice, so the dopants form an ordered array, all of them substitutional, with no pairs, clusters or compensating defects. It doesn't show whether so much can be dissolved, or how much of it would be active in a real sample. In particular, one neutral dopant can't form a negative DX centre by taking another's electron.", "formula": "In64As63Se", "nearest_dopants_apart_ang": 17.2, "vectors_ang": [[0.0, 12.165, 12.165], [12.165, 0.0, 12.165], [12.165, 12.165, 0.0]]}, "structure": {"method": "r²SCAN in VASP 6.6.1 (our patched build), on a k-mesh of 3×3×3, through Γ, with our own optimiser. PBEsol first relaxed 6 starts with no symmetry in a cell of 64 atoms: the dopant on its site, with its neighbours moved out or in, with a bond broken in either of two ways, and shaken. r²SCAN then relaxed the lowest few there, each with the symmetry that it nearly had, and the best once more with no symmetry and a bond stretched. The lowest, and up to three others that might be lower at this concentration, were then relaxed in this cell. A form with less symmetry is taken only if it's lower by about 0.03 eV. In r²SCAN, a dopant whose valence differs from the replaced atom's began with a moment, and unless one is given lost it, or was lower without it. A hybrid's own relaxation, which wasn't run, might trap a carrier that this leaves free.", "site": "As site, beside 4 In", "point_group": "-43m", "keeps_the_site's_symmetry": true, "dopant's_move_ang": 0.0, "bonds_ang": ["In 2.744", "In 2.744", "In 2.744", "In 2.744"], "the_replaced_atom's_bonds_ang": ["In 2.634", "In 2.634", "In 2.634", "In 2.634"], "atoms_near_the_dopant_ang": ["Se 0.000 0.000 0.000", "In -1.585 1.585 1.584", "In 1.585 -1.585 1.584", "In -1.584 -1.584 -1.585", "In 1.584 1.584 -1.585"]}, "lattice_strain": {"no_result": "It's left out, as this cell's k-mesh is too coarse. "}, "bands": {"method": "Each method is a self-consistent run in VASP 6.6.1 (our patched build) on the structure above, with a Gaussian smearing of 0.08 eV and no spin–orbit coupling. Our own script unfolds its orbitals by projecting them on the host's Bloch states. A doped cell's band edge is where most of the weight of the host's edge state has gone, so the dopant's own states may lie in the gap beyond it. Where the dopant splits degenerate states, an edge or valley is the mean of those that fold onto one k-point of the cell. Changes are from the same cell with no dopant, and an edge's own shift is against the mean potential at the cores of the host's atoms beyond the dopant's neighbours. A share on an atom is that of the weight within all the atoms' spheres. Carriers count as free where over half of their orbital (or 35%, if that gives a whole number of them) lies on the host's few states nearest the edge, or nearly all on its nearest dozen, and the edge itself holds some. Two filled orbitals that share one such state evenly count as one. The plane waves reach 330 eV, with the PAW files As_GW, In_d_GW and Se_GW. The undoped host's Fermi surface for that many carriers comes from fine k-meshes of its primitive cell, in the same method, at 0 K, and gives the rigid bands' values. The unfolded band's shift and slope at 4 pairs of k-points then give the values with the dopant, and those with the same carriers in a uniform background in its place. Those points lie away from the array's Bragg planes, on HSE06's surface for the nearest of 0.5, 1, 2 or 3 carriers in the cell. An ordered array also slows an orbital just by mixing in the host's states that it folds nearby, as a random alloy wouldn't. So the slope is divided by that which the same mixture of up to 14 of the nearest would have in the rigid bands. The Fermi level and the edges keep the array's repulsion between those states, except among nearly level ones, whose mean is taken. The optical mass is ne²/ε₀ωp², with ωp unscreened, so a measured plasma edge lies lower by about √ε∞. It has no enhancement by phonons. None of these functionals has the carriers' dynamical screening, which narrows a real doped crystal's gap, and only the hybrid has part of their exchange. The absorption edge is the lowest vertical transition that the carriers don't block, whether or not it's allowed, with no excitons or band tails. The band that holds no carriers is taken to shift as its edge does. The array folds host states near the conduction edge onto each other, and the dopant's self-consistent potential mixes them. The scattering potential is the root-mean-square matrix element between those that first become nearly level, about 1.25 eV from the edge and 0.45 Å⁻¹ apart, times the cell's volume. Where a second band is nearly level at the same wavevector, the mean includes the element with it too, which may be zero by symmetry. In the Born approximation the rate of scattering between them goes as its square. It isn't a mobility, and says nothing of scattering between other states. It's left out where the dopant mixes them strongly with further levels.", "known_error": "The masses missed our check against measured plasma energies: for 10 pairs of host and dopant, HSE06's median error was 32%, and the meta-GGAs' 19 to 34%. In HSE06, Mo in In₂O₃ got no mass, and counts as a miss. P in Ge was within 1%, Sn in In₂O₃ about 10% too light, C in GaAs 45% too heavy, and Nb in SrTiO₃ 65% too light. Two labs' masses for Al in ZnO themselves differ by a factor of 1.8. The rise of the absorption edge, or of the Fermi level over the valence edge, missed our check: for 10 donors in oxides and GaN, HSE06's was always above the measured one, by a median of 0.24 eV, or 82%, and the meta-GGAs' by 0.23 to 0.29 eV. It had the right order in 39 of the 41 pairs of one lab's samples that differ by over 0.05 eV. The gap's narrowing by carriers missed our check: for Si in β-Ga₂O₃ and Zn in GaAs, HSE06 gave only about 12% of that inferred from measurements, and the meta-GGAs about 5%. In our tests on F in ZnO and Al in Si, a cutoff of 620 eV with finer grids moved the meta-GGAs' change of gap, Fermi level and mass by at most 1%. For Al in 54 atoms of Si, a finer k-mesh moved HSE06's by 3%, 1% and under 1%. The array's shape matters. For 147 dopants in two shapes of cell, scaled to one concentration, r²SCAN's change of gap differed by a median of 0.012 eV (28% of it), and for one in ten by over 0.04 eV, or more than its own size. Between two shapes of cell, for 120 donors and acceptors in r²SCAN, the dopant's effect on the Fermi level differed by a median of 0.006 eV (2% of its depth), and for one in ten by over 0.04 eV (9%). Its effect on the mass differed by under 4% of the mass for nine in ten. ", "r²SCAN, a meta-GGA": {"k_mesh": "3×3×3, through Γ", "spin": "It was run without spin.", "outcome": "Each dopant gives 1 free electron to the host's conduction band, or 2.8×10²⁰ cm⁻³.", "gap_change_eV": -0.011, "conduction_edge": {"shift_eV": -0.04, "weight_kept_percent": 99, "on_the_dopant_percent": 0.6}, "valence_edge": {"shift_eV": -0.03, "weight_kept_percent": 98, "on_the_dopant_percent": 0.6}, "free_electrons": {"with_the_dopant": {"fermi_level_above_the_conduction_edge_eV": 1.202, "fermi_level_above_the_valence_edge_eV": 1.319, "absorption_edge's_rise_eV": 1.254, "optical_mass_in_electron_masses": 0.234, "unscreened_plasma_energy_eV": 1.28}, "undoped_in_a_uniform_background": {"gap_change_eV": -0.004, "fermi_level_above_the_conduction_edge_eV": 1.201, "absorption_edge's_rise_eV": 1.259, "optical_mass_in_electron_masses": 0.231, "unscreened_plasma_energy_eV": 1.29}, "undoped_with_rigid_bands": {"fermi_level_above_the_conduction_edge_eV": 1.201, "absorption_edge's_rise_eV": 1.264, "optical_mass_in_electron_masses": 0.231, "unscreened_plasma_energy_eV": 1.29, "states_at_the_fermi_level_per_eV_cm3": 1.8e+21}, "rigid_bands'_change_with_spin_orbit_coupling": {"fermi_level's_depth_eV": -0.001, "optical_mass_percent": 0}}, "band_at_the_fermi_surface": {"slope_over_the_undoped_band's": 0.99, "at_each_pair_of_k_points": [0.98, 0.98, 0.99, 0.99], "with_only_the_seven_nearest_put_down_to_the_array": 0.98, "with_the_array's_own_slowing": 0.97, "weight_kept_percent": 98, "on_the_dopant_percent": 1.6, "mostly_in_its_shell": "s", "on_the_replaced_atom_when_undoped_percent": 0.6}, "scattering_potential_for_electrons_eV_ang3": 68.0}, "TASK, a meta-GGA made for band gaps": {"k_mesh": "3×3×3, through Γ", "spin": "It was run without spin.", "outcome": "Each dopant gives 1 free electron to the host's conduction band, or 2.8×10²⁰ cm⁻³.", "gap_change_eV": -0.015, "conduction_edge": {"shift_eV": -0.047, "weight_kept_percent": 99, "on_the_dopant_percent": 0.7}, "valence_edge": {"shift_eV": -0.032, "weight_kept_percent": 98, "on_the_dopant_percent": 0.5}, "free_electrons": {"with_the_dopant": {"fermi_level_above_the_conduction_edge_eV": 1.134, "fermi_level_above_the_valence_edge_eV": 1.774, "absorption_edge's_rise_eV": 1.193, "optical_mass_in_electron_masses": 0.257, "unscreened_plasma_energy_eV": 1.22}, "undoped_in_a_uniform_background": {"gap_change_eV": -0.011, "fermi_level_above_the_conduction_edge_eV": 1.133, "absorption_edge's_rise_eV": 1.196, "optical_mass_in_electron_masses": 0.253, "unscreened_plasma_energy_eV": 1.23}, "undoped_with_rigid_bands": {"fermi_level_above_the_conduction_edge_eV": 1.131, "absorption_edge's_rise_eV": 1.205, "optical_mass_in_electron_masses": 0.254, "unscreened_plasma_energy_eV": 1.23}}, "band_at_the_fermi_surface": {"slope_over_the_undoped_band's": 0.99, "at_each_pair_of_k_points": [0.98, 0.98, 0.99, 0.99], "with_only_the_seven_nearest_put_down_to_the_array": 0.98, "with_the_array's_own_slowing": 0.97, "weight_kept_percent": 98, "on_the_dopant_percent": 1.8, "mostly_in_its_shell": "s", "on_the_replaced_atom_when_undoped_percent": 0.7}, "scattering_potential_for_electrons_eV_ang3": 74.0}, "LAK, a meta-GGA made for gaps and bonding": {"k_mesh": "3×3×3, through Γ", "spin": "It was run without spin.", "outcome": "Each dopant gives 1 free electron to the host's conduction band, or 2.8×10²⁰ cm⁻³.", "gap_change_eV": -0.016, "conduction_edge": {"shift_eV": -0.045, "weight_kept_percent": 99, "on_the_dopant_percent": 0.8}, "valence_edge": {"shift_eV": -0.029, "weight_kept_percent": 98, "on_the_dopant_percent": 0.5}, "free_electrons": {"with_the_dopant": {"fermi_level_above_the_conduction_edge_eV": 1.075, "fermi_level_above_the_valence_edge_eV": 1.648, "absorption_edge's_rise_eV": 1.124, "optical_mass_in_electron_masses": 0.245, "unscreened_plasma_energy_eV": 1.25}, "undoped_in_a_uniform_background": {"gap_change_eV": -0.004, "fermi_level_above_the_conduction_edge_eV": 1.072, "absorption_edge's_rise_eV": 1.133, "optical_mass_in_electron_masses": 0.241, "unscreened_plasma_energy_eV": 1.26}, "undoped_with_rigid_bands": {"fermi_level_above_the_conduction_edge_eV": 1.073, "absorption_edge's_rise_eV": 1.138, "optical_mass_in_electron_masses": 0.241, "unscreened_plasma_energy_eV": 1.26, "states_at_the_fermi_level_per_eV_cm3": 1.8e+21}}, "band_at_the_fermi_surface": {"slope_over_the_undoped_band's": 0.98, "at_each_pair_of_k_points": [0.98, 0.98, 0.99, 0.99], "with_only_the_seven_nearest_put_down_to_the_array": 0.98, "with_the_array's_own_slowing": 0.96, "weight_kept_percent": 97, "on_the_dopant_percent": 2.0, "mostly_in_its_shell": "s", "on_the_replaced_atom_when_undoped_percent": 0.6}, "scattering_potential_for_electrons_eV_ang3": 82.0}, "no_result": {"HSE06": "It wasn't run in this cell."}}, "run_times": ["PBEsol relaxation of a doped cell in VASP, 6 runs (64 atoms): 255 to 531 s each on 8 vCPUs (AMD EPYC).", "r²SCAN relaxation of a doped cell in VASP, 3 runs (64 to 128 atoms): 937 to 4,610 s each on 32 vCPUs (AMD EPYC, Intel Xeon).", "r²SCAN bands of the doped cell in VASP (128 atoms): 4,267 s on 32 vCPUs (AMD EPYC).", "r²SCAN bands of the undoped cell in VASP (128 atoms): 3,696 s on 32 vCPUs (AMD EPYC).", "r²SCAN bands of the undoped cell with carriers in a uniform background in VASP (128 atoms): 5,140 s on 32 vCPUs (AMD EPYC).", "TASK bands of the doped cell in VASP (128 atoms): 4,283 s on 32 vCPUs (AMD EPYC).", "TASK bands of the undoped cell in VASP (128 atoms): 4,519 s on 32 vCPUs (AMD EPYC).", "TASK bands of the undoped cell with carriers in a uniform background in VASP (128 atoms): 4,598 s on 32 vCPUs (AMD EPYC).", "LAK bands of the doped cell in VASP (128 atoms): 4,056 s on 32 vCPUs (AMD EPYC).", "LAK bands of the undoped cell in VASP (128 atoms): 5,405 s on 32 vCPUs (AMD EPYC).", "LAK bands of the undoped cell with carriers in a uniform background in VASP (128 atoms): 4,293 s on 32 vCPUs (AMD EPYC).", "r²SCAN stress of the doped cell in VASP (128 atoms): 3,539 s on 32 vCPUs (AMD EPYC).", "r²SCAN stress of the undoped cell in VASP (128 atoms): 3,291 s on 32 vCPUs (AMD EPYC)."]}